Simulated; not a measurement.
{"formula": "Ti2SbP", "space_group": "P6_3/mmc", "property": "plasma frequency and Fermi velocity", "method": {"name": "r²SCAN", "program": "The DFT code and BoltzTraP2 26.3.1", "known_error": "In our tests on 28 metals, its plasma frequencies missed the measured ones by 13% in the median and were mostly too high, most of all in the magnets Fe and FeSn, at 1.7 and 2.6 times the measured."}, "notes": ["BoltzTraP2 interpolated the bands from 325 irreducible k-points. The sums over the Fermi surface are at 300 K, without spin–orbit coupling. The plasma frequency is Drude's, unscreened. All electrons are taken to have one mean free path λ, which isn't calculated. Correlations that make electrons heavier are left out."], "values": {"plasma_frequency_eV": 2.29, "rms_fermi_velocity_1e5_m_per_s": 3.3, "resistivity_times_mean_free_path_1e-16_ohm_m2": 33.6, "lowest_plasma_frequency_eV": 2.27, "highest_plasma_frequency_eV": 2.33, "resistivity_times_mean_free_path_along_best_axis_1e-16_ohm_m2": 32.4, "resistivity_times_mean_free_path_along_worst_axis_1e-16_ohm_m2": 36.2}, "structure": {"cell": {"a": 3.64, "c": 12.565}, "sites": [["Ti", "4f", "1/3", "2/3", 0.6006], ["Sb", "2c", "1/3", "2/3", 0.25], ["P", "2a", 0, 0, 0]], "relaxed_in": "r²SCAN", "starting_structure": "a calculated one from the Materials Project"}, "ground_state": {"method": "r²SCAN", "program": "dft", "energy_above_hull_meV_per_atom": 0, "magnetic_order": "none"}, "notes_on_the_results": {"notes": ["The plasma frequency is 2.27 eV in the ab plane and 2.33 along c, with a root mean square of 2.29.", "The resistivity times λ is 32.4 × 10⁻¹⁶ Ω m² in the ab plane and 36.2 along c, with a harmonic mean of 33.6."]}, "run_times": {"this_property": ["r²SCAN single point with band energies, 2 runs (8 atoms, 484 k-points): 6 s (bands at 63 k-points) and 10 s (bands at 148 k-points) on 4 vCPUs (AMD EPYC).", "r²SCAN single point with band energies, 3 runs (8 atoms, 484 k-points): from 5 s (bands at 325 k-points) to 14 s (bands at 320 k-points) on 16 vCPUs, summing to 25 s.", "BoltzTraP2, band interpolation and Boltzmann transport, 3 runs (8 atoms, 9 bands): from 4 s (63 irreducible k-points) to 5 s (325 irreducible k-points) on 4 vCPUs (Intel Xeon), summing to 14 s.", "Together these used 8.7 vCPU-minutes."]}}